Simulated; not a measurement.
{"step": "N2* → 2 N*", "covered_by": "F*, 14 in the cell, or 13.6 a nm²", "face": "Ir(111)", "about": "Part of a network of reactions for the thermal atomic layer deposition of Ir on itself. The slab was cut from the crystal at rev-vdW-DF2's lattice (a = 3.859 Å), and is 11.1 Å thick, with its lowest 67% of atoms held. In rev-vdW-DF2's tests of this slab with Cl, CO and an adatom, a finer k-mesh than the energies' moved an energy of adsorption by up to 0.02 eV (1.0%), a wider cell (where the site was the same) by 0.05 eV (2.3%), and more held layers by 0.06 eV (2.9%), where the percentages are of those energies' mean size.", "method": "Plane-wave PAW DFT in our DFT code. rev-vdW-DF2 made the structures and vibrations, from starts that learned potentials proposed, and r²SCAN+rVV10, optB88-vdW and RPBE are single points on those structures. optB88-vdW is close kin to rev-vdW-DF2, so their agreement shows little. RPBE has no dispersion, so it binds large fragments too weakly, to the slab and to each other. A star marks what is adsorbed. Energies are electronic, with no zero-point energy unless they say so. PET-MAD ran with D3 dispersion. The slab is Ir96, with its lowest 64 atoms held, in a cell of 1.03 nm² by 27.5 Å, with a dipole correction. Its k-mesh is 2×2 shifted for structures and 3×3 shifted for energies, which are extrapolated from a Gaussian smearing of 0.2 eV. Each energy had a search for lower electronic states. rev-vdW-DF2's also tested for a magnet, and the other methods have spin only where it found one. In a bond or a structure the slab's atoms are marked (s) and the layer's (l), and z is from the slab's highest atom under the layer alone. Atoms count as bonded within 1.22 times the sum of their covalent radii plus 0.1 Å, and hollows of different stacking aren't told apart. Wavenumbers are with the slab held still, so by the reduced mass the stretch of a bond to one of its atoms is too low, by up to about half where that atom is much the lighter. The layer is held still too, so the stretch of a heavy atom's bond to one of its light atoms can be several times too low. The layer's copies are spectators, and whatever the equation names is added to them. Every structure has that same count, which stay whole on the slab but are arranged anew, and its energy is taken against the layer alone, as its own search arranged it, which needn't be the lowest way. What is added can squeeze the spectators into the rest of a small cell, which can cost more than on a wide face at this coverage. Only a metal atom that is added, bare or in a complex, may bond to spectators, and not if one of its ligands is their like. Any other bond to one counts as another species, and so as another step. Whether such a layer would form, or last at a process's temperature, isn't tested here. Each reactant and product is at its lowest found, in a cell of its own with the whole layer.", "the_layer_alone_in_rev-vdW-DF2": {"copies_by_their_bonds": {"F to 1 Ir": 14}}, "search": "The learned potential PET-MAD began 18 scans and 40 guesses with the bonds half made, tried tops in 64 further arrangements of the spectators, and refined the lowest. DFT tried 1 of its lowest paths, and a lower one may exist. Moves between sites, of the spectators too, are taken to be faster than the step.", "known_errors": ["Against 15 barriers of small molecules on Ru, Rh, Ir and NiAl, derived from measurements (three are those of functionals that match molecular beams, one of them RPBE), the mean absolute error was 0.41 eV (46% of the mean size) in rev-vdW-DF2, 0.50 (55%) in r²SCAN+rVV10, 0.35 (39%) in optB88-vdW and 0.16 (18%) in RPBE. On average rev-vdW-DF2 put the 7 from the gas 0.56 eV (77%) too low, the 5 splittings on the surface 0.29 eV (31%) too low and the 3 recombinations 0.28 eV (22%) too high. In rev-vdW-DF2, 29 differences between them of over 0.2 eV (0.87 on average) were 58% off, and 86% had the right sign. So rev-vdW-DF2 missed our pass mark (0.2 eV and 25%, with differences under 50% off and 85% right in sign). RPBE met it. Trends between faces are barely tested. No measured case had a halogen, a precursor or a large ligand, or was on Mo or a silicide.", "That check is of clean faces. Among spectators only two values were checked, water's binding among O on Ru and CO's barrier to burning among O on Rh (with 0.44 of a layer, against the measured 0.5), and the mean absolute error was 0.18 eV (20% of the mean size) in rev-vdW-DF2, 0.33 (37%) in r²SCAN+rVV10, 0.18 (21%) in optB88-vdW and 0.27 (30%) in RPBE. These are too few for a pass.", "A lower arrangement may exist. A fragment that is no step's reactant has seldom had such a start.", "Of 161 random states and tops on covered faces, a search twice as long from another seed found one lower by over 0.1 eV for 29 (18%), by 1.12 eV at most, and only a higher one for 25. It found one for 1 of the 2 that had none.", "In 14 random cases with no spin in the narrower cells, VASP's r²SCAN+rVV10 gave the saddles' heights over their two ends within 0.008 eV of this program's on average (1.0% of their mean size), and 0.04 eV at worst."], "outcome": "The top is a saddle that was converged on DFT's forces, with a negative curvature along its mode. DFT relaxations from its two sides gave the structures before and after it. Those could stop at 0.05 eV/Å, so either may be a shelf and no true minimum.", "top_above_the_reactants_eV": {"covered": {"rev-vdW-DF2": 3.72, "r²SCAN+rVV10": 4.05, "optB88-vdW": 3.76, "RPBE": 3.92, "range": "0.33 eV, 9% of their mean size (0.33 eV without RPBE)"}, "clean": {"rev-vdW-DF2": 2.45, "r²SCAN+rVV10": 2.57, "optB88-vdW": 2.54, "RPBE": 2.76}}, "top_above_the_free_molecule_eV": {"covered": {"rev-vdW-DF2": 2.7, "r²SCAN+rVV10": 2.77, "optB88-vdW": 2.72, "RPBE": 3.64, "range": "0.94 eV, 32% of their mean size (0.07 eV without RPBE)", "signs": "agree"}, "clean": {"rev-vdW-DF2": 1.82, "r²SCAN+rVV10": 1.8, "optB88-vdW": 1.94, "RPBE": 2.59}}, "top_above_the_products_eV": {"covered": {"rev-vdW-DF2": 1.07, "r²SCAN+rVV10": 1.31, "optB88-vdW": 0.91, "RPBE": 0.83, "range": "0.48 eV, 47% of their mean size (0.40 eV without RPBE)"}, "clean": {"rev-vdW-DF2": 2.52, "r²SCAN+rVV10": 2.74, "optB88-vdW": 2.46, "RPBE": 2.38}}, "reaction_energy_eV": {"covered": {"rev-vdW-DF2": 2.65, "r²SCAN+rVV10": 2.74, "optB88-vdW": 2.85, "RPBE": 3.09, "range": "0.44 eV, 16% of their mean size (0.20 eV without RPBE)", "signs": "agree"}, "clean": {"rev-vdW-DF2": -0.07, "r²SCAN+rVV10": -0.17, "optB88-vdW": 0.08, "RPBE": 0.38}}, "rise_of_the_top_from_the_clean_face_eV": {"rev-vdW-DF2": 0.87, "r²SCAN+rVV10": 0.97, "optB88-vdW": 0.78, "RPBE": 1.05, "range": "0.27 eV, 29% of their mean size (0.19 eV without RPBE)", "signs": "agree"}, "rates": {"about": "By transition-state theory, at kT/h over the highest in free energy of the top and the two sides, with no tunnelling, diffusion or count of equivalent paths. Where two fragments meet, a constant is per site, and is to be multiplied by both coverages. The adsorbate's atoms vibrate harmonically on a rigid slab, with imaginary modes and those under 50 cm⁻¹ raised to that, which understates the entropy of what is loosely bound. They leave out the layer's own vibrations and the entropy of its arrangements.", "°C": [200, 300, 400], "forward": {"rev-vdW-DF2_zero_point_change_to_the_top_eV": -0.07, "rev-vdW-DF2_prefactor_over_the_top_at_300_°C_per_s": "1.9e+12", "log10_rate_constant_per_s": {"rev-vdW-DF2": [-26.6, -19.8, -15.0], "r²SCAN+rVV10": [-30.1, -22.7, -17.5], "optB88-vdW": [-27.0, -20.1, -15.3], "RPBE": [-28.8, -21.6, -16.5], "range": [3.5, 2.9, 2.5], "range_without_RPBE": [3.5, 2.9, 2.5]}}, "backward": {"rev-vdW-DF2_zero_point_change_to_the_top_eV": -0.04, "rev-vdW-DF2_prefactor_over_the_top_at_300_°C_per_s": "1.8e+13", "log10_rate_constant_per_s": {"rev-vdW-DF2": [2.2, 4.2, 5.6], "r²SCAN+rVV10": [-0.3, 2.1, 3.8], "optB88-vdW": [4.0, 5.6, 6.8], "RPBE": [4.8, 6.3, 7.4], "range": [5.1, 4.2, 3.6], "range_without_RPBE": [4.3, 3.5, 3.0]}}, "from_the_gas": {"about": "Of an ideal gas that is trapped at every collision, and then either leaves or takes this step, on 15 sites a nm². It assumes a free way to where the path begins, which may be a ready hole in the layer, so the real chance may be orders of magnitude lower.", "collisions_per_site_and_s_at_10_Pa": [15000.0, 14000.0, 13000.0], "log10_chance_per_collision_if_the_way_in_is_free": {"rev-vdW-DF2": [-32.3, -27.3, -23.7], "r²SCAN+rVV10": [-33.1, -27.9, -24.2], "optB88-vdW": [-32.6, -27.5, -23.9], "RPBE": [-42.3, -35.5, -30.7], "range": [10.0, 8.2, 7.0], "range_without_RPBE": [0.8, 0.6, 0.5]}}}, "in_rev-vdW-DF2": {"apart": {"N2*": "N to 1 Ir", "N*": "N to 3 Ir"}, "along_the_path": {"before": {"eV_against_the_top_on_the_structures_mesh": -2.68, "parting_N1–N2_Å": 1.13, "bonded": "N to 1 Ir (×2)"}, "top": {"eV_against_the_top_on_the_structures_mesh": 0.0, "parting_N1–N2_Å": 1.88, "bonded": "N to 1 Ir (×2)"}, "after": {"eV_against_the_top_on_the_structures_mesh": -0.33, "parting_N1–N2_Å": 2.83, "bonded": "N to 1 Ir (×2)"}}, "at_the_top": {"bonds_to_the_slab_Å": {"N1–Ir(s)": [1.74], "N2–Ir(s)": [1.74]}, "bader_charge_e": -0.38, "bader_charges_e": {"N1": -0.19, "N2": -0.19}, "work_function_eV": {"the_layer_alone": 8.56, "with_it": 8.51}, "wavenumbers_cm-1": "404i 241 281 301 766 842", "to_the_nearest_spectators_Å": ["N2–F(l) 2.56", "N2–F(l) 2.57", "N2–F(l) 2.96"], "structure_Å": "N1 0.00 0.00 1.89; N2 0.94 1.62 1.89; Ir(s) -0.21 -0.35 0.20; Ir(s) 1.14 1.98 0.20; F(l) -1.60 2.01 1.89; F(l) 2.54 -0.38 1.89; F(l) 3.88 1.99 1.89"}}, "run_times": ["a search for a fragment's layers with the learned potential PET-MAD (118 atoms): 2,085 s on 16 vCPUs (AMD EPYC).", "anneals by molecular dynamics, and relaxations with a learned potential, and not DFT (110 atoms): 94 s on one shared H100.", "relaxations with a learned potential, and not DFT (110 atoms): 1 s on one shared H100.", "rev-vdW-DF2 relaxation of a slab in our DFT code, 5 runs (110 atoms): 66 to 93 s each on 16 vCPUs (AMD EPYC).", "rev-vdW-DF2 single point on a slab in our DFT code, with a search for lower electronic states, 3 runs (110 to 112 atoms): 64 to 2,133 s each on 16 vCPUs (AMD EPYC, Intel Xeon).", "a search for a fragment's poses with the learned potential PET-MAD (98 atoms): 188 s on 16 vCPUs (AMD EPYC).", "a search for a step's saddles with the learned potential PET-MAD, 2 runs (98 to 112 atoms): 772 to 1,485 s each on 16 vCPUs (AMD EPYC, Intel Xeon).", "a search for a fragment's poses among spectators with the learned potential PET-MAD (112 atoms): 331 s on 16 vCPUs (AMD EPYC).", "rev-vdW-DF2 search for a saddle and its ends in our DFT code, with the learned potential PET-MAD choosing the steps (112 atoms): 1,894 s on 16 vCPUs (Intel Xeon).", "r²SCAN+rVV10 single point on a slab in our DFT code, with a search for lower electronic states, 2 runs (110 to 112 atoms): 290 to 309 s each on 16 vCPUs (AMD EPYC).", "optB88-vdW single point on a slab in our DFT code, with a search for lower electronic states, 2 runs (110 to 112 atoms): 61 to 232 s each on 16 vCPUs (AMD EPYC, Intel Xeon).", "RPBE single point on a slab in our DFT code, with a search for lower electronic states, 2 runs (110 to 112 atoms): 54 to 246 s each on 16 vCPUs (AMD EPYC, Intel Xeon).", "rev-vdW-DF2 force constants of an adsorbate by finite differences in our DFT code (112 atoms): 379 s on 16 vCPUs (AMD EPYC)."]}